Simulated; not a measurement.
{"formula": "ZnPtTaO6", "space_group": "P4_2nm", "property": "electric field gradients and quadrupole couplings", "method": {"name": "r²SCAN", "program": "dft", "known_error": "In our tests on 74 crystals, none a known magnet or with a U, 83 quadrupole couplings lay typically 10% from the measured ones, but small ones can be far off, and in four salts with nearly degenerate d orbitals Fe's Mössbauer splittings were mostly 1.6 to 3 times too large."}, "notes": ["The gradients are for atoms at rest. Vzz is the tensor's principal value of largest size. A coupling is the size of eQVzz/h, for the isotope's tabulated quadrupole moment Q (Stone, IAEA, INDC(NDS)-0833, 2021). A site's number counts its element's sites in the structure's order.", "Spin–orbit coupling is left out, which can move the gradients at and beside Pt and Ta. In our tests it moved some heavy elements' by next to nothing, and Bi's in Bi₂Se₃ by over half.", "The gradients are those of the magnetic state, whose order, uneven filling of the orbitals or slight distortion can give a site a gradient or an asymmetry that the structure's symmetry forbids. Where it makes a site's atoms differ, the largest is given. An NQR line leaves out the hyperfine field of that order, which would split it.", "The remaining notes are on the crystal's structure and ground state.", "Without a U, r²SCAN can turn an insulating oxide or halide with moments into a metal.", "r²SCAN can give a metal moments that are too large, or that the real one lacks, and can choose the wrong order."], "caution": "Some of these results are doubtful; see the notes after them.", "values": {"sites": {"Zn": {"Vzz_1e21_V_per_m2": 1.95, "asymmetry": 0.79, "Vzz_axis": "at right angles to c", "isotope": "67Zn", "quadrupole_coupling_size_MHz": 5.75, "highest_NQR_line_MHz": 1.58}, "Pt": {"Vzz_1e21_V_per_m2": null}, "Ta": {"Vzz_1e21_V_per_m2": 10.8, "asymmetry": 0.42, "isotope": "181Ta", "quadrupole_coupling_size_MHz": 831, "highest_NQR_line_MHz": 175}, "O1": {"Vzz_1e21_V_per_m2": 10.5, "asymmetry": 0.27, "isotope": "17O", "quadrupole_coupling_size_MHz": 6.52, "highest_NQR_line_MHz": 1.93}, "O2": {"Vzz_1e21_V_per_m2": 9.55, "asymmetry": 0.33, "isotope": "17O", "quadrupole_coupling_size_MHz": 5.91, "highest_NQR_line_MHz": 1.74}, "O3": {"Vzz_1e21_V_per_m2": 9.88, "asymmetry": 0.26, "isotope": "17O", "quadrupole_coupling_size_MHz": 6.12, "highest_NQR_line_MHz": 1.81}}}, "structure": {"cell": {"a": 4.664, "c": 9.258}, "sites": [["Zn", "2a", 0, 0, 0], ["Pt", "2a", 0, 0, 0.3328], ["Ta", "2a", 0, 0, 0.6691], ["O", "4c", 0.1889, 0.1889, 0.5008], ["O", "4c", 0.1982, 0.1982, 0.1735], ["O", "4c", 0.205, 0.205, 0.8243]], "relaxed_in": "r²SCAN", "starting_structure": "a calculated one from the Alexandria database"}, "ground_state": {"method": "r²SCAN", "program": "dft", "energy_above_hull_meV_per_atom": 91, "magnetic_order": "ferromagnetic"}, "notes_on_the_results": {"notes": ["In 10²¹ V/m², Vzz comes out as −11.0 (asymmetry 0.42) at Pt. That isn't given as a value, since it's what is left of large parts that cancel, on which our codes have disagreed.", "At Ta, O1, O2 and O3, a coarser mesh of k-points may change the gradient by up to a quarter, or by 0.04 × 10²¹ V/m² where it is small.", "The remaining notes are on the crystal's structure and ground state.", "Spin–orbit coupling takes the ground state's density of states at the Fermi level from 0.30 to 0.55 per eV per atom. So large a change may come from a sharp peak, and is then unreliable.", "Spin–orbit coupling takes the ground state's largest spin moment from 0.28 to 0.15 μB."]}, "run_times": {"this_property": ["r²SCAN single point with electric field gradients, 2 runs (18 atoms, spin-polarised): 44 s (432 k-points) and 70 s (968 k-points) on 16 vCPUs (AMD EPYC)."]}}